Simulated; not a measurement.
{"formula": "Nd3Sb5O12", "space_group": "I-43m", "property": "orbital make-up of the electronic states", "method": {"name": "r²SCAN, with Löwdin's projections of the states", "program": "our DFT code", "known_error": "In our tests on 61 crystals, our DFT code and VASP agreed within 0.05 eV on a centre and 1 point on a share nine times in ten, but another choice of orbitals often changes a share by 10 to 60% of itself, and typically moves a centre by 0.1 eV, or by 0.3 for an early metal's d and 0.7 for a metal's p."}, "notes": ["Our DFT code projects the states on free atoms' orbitals, made orthogonal by Löwdin's method, and our own script averages over energy, so counts and shares are approximate.", "A shell's centre is the mean energy of the middle 80% of its filled states, over all its element's atoms, and its marks are the means around their 10% and 90% points. Its count includes its share of the bonds, so a formally empty shell has one too.", "What a shell has below the lowest energy that is counted, as in the 2s bands of N, O and F, is left out, so its count can be short.", "Energies are from the valence-band top, and states are counted down to −12 eV, or −17 for Sb 5s. A shell may have gaps between its marks, so its centre is a mean and needn't be a level. Weight in a distant band can pull a mark far out, and the centre too.", "The shares of the highest filled and the lowest empty state are means over any states that are degenerate with them. Those within 0.3 eV can differ, since a flatter band nearby can outweigh that state.", "The rest of the states lies in shells that aren't named, such as most elements' outer s, or in no orbital, as between the atoms. Most metals' empty p shells aren't projected on, so their neighbours' counts and shares take in part of that weight.", "The d shell of Nd is wide enough to take in part of the neighbours' states, so its weight in the filled states can be too high.", "These states are calculated without spin–orbit coupling, which would split Sb 5p.", "The remaining notes are on the crystal's structure and ground state.", "Nd is calculated as trivalent, with its 4f electrons held in the core, so their moment and levels are left out. Its PAW file is pslibrary's, regenerated with an added f projector that was set by agreement with VASP.", "The gap in r²SCAN is usually too narrow, but the 4f levels that are left out, above all Pr's and Tb's, can really lie inside a wide gap, and make the real one narrower still.", "The ground state's values with spin–orbit coupling are our DFT code's without it, plus the changes that VASP finds in r²SCAN, since our DFT code can't add it with our PAW files that hold 4f electrons in the core."], "values": {"filled_shells": {"Nd 5d": {"electrons_per_atom": 1.2, "centre_eV": -3.17, "lower_mark_eV": -5.3, "upper_mark_eV": -1.5}, "Sb 5s": {"electrons_per_atom": 1.5, "centre_eV": -6.03, "lower_mark_eV": -8.7, "upper_mark_eV": -0.3}, "Sb 5p": {"electrons_per_atom": 1.6, "centre_eV": -3.22, "lower_mark_eV": -5.2, "upper_mark_eV": -0.3}, "O 2p": {"electrons_per_atom": 5.0, "centre_eV": -2.7, "lower_mark_eV": -5.5, "upper_mark_eV": -1.1}}, "shares_within_0.3_eV_of_the_valence_band_top_percent": {"O 2p": 53, "Sb 5p": 23, "Sb 5s": 21, "Nd 5d": 1, "the rest": 3}, "shares_within_0.3_eV_of_the_conduction_band_bottom_percent": {"Sb 5p": 51, "O 2p": 15, "Nd 5d": 13, "Sb 5s": 4, "the rest": 17}, "shares_of_the_highest_filled_state_percent": {"O 2p": 55, "Sb 5p": 21, "Sb 5s": 21, "the rest": 3}, "shares_of_the_lowest_empty_state_percent": {"Sb 5p": 55, "O 2p": 16, "Nd 5d": 6, "Sb 5s": 4, "the rest": 18}}, "structure": {"cell": {"a": 11.048}, "sites": [["Nd", "12d", 0.25, 0.5, 0], ["Sb", "8c", 0.2465, 0.2465, 0.2465], ["Sb", "12e", 0.2803, 0, 0], ["O", "24g", 0.0977, 0.0977, 0.391], ["O", "24g", 0.1383, 0.1383, 0.6658]], "relaxed_in": "r²SCAN", "starting_structure": "a calculated one from the Materials Project"}, "ground_state": {"method": "r²SCAN", "program": "our DFT code", "energy_above_hull_meV_per_atom": 0, "magnetic_order_without_4f_moments": "none"}, "run_times": {"this_property": ["Our DFT code, r²SCAN single point with density of states (40 atoms, 4×4×4 k-mesh, 7×7×7 k-mesh for the density of states): 85 s on 16 vCPUs (AMD EPYC)."]}}